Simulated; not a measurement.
{"formula": "Sc4Ge2O", "space_group": "I4/mmm", "property": "plasma frequency and Fermi velocity", "method": {"name": "r²SCAN", "program": "The DFT code and BoltzTraP2 26.3.1", "known_error": "In our tests on 28 metals, its plasma frequencies missed the measured ones by 13% in the median and were mostly too high, most of all in the magnets Fe and FeSn, at 1.7 and 2.6 times the measured."}, "notes": ["BoltzTraP2 interpolated the bands from 387 irreducible k-points. The sums over the Fermi surface are at 300 K, without spin–orbit coupling. The plasma frequency is Drude's, unscreened. All electrons are taken to have one mean free path λ, which isn't calculated. Correlations that make electrons heavier are left out.", "These are the figures of the magnetic order that is given, and can change much with that order.", "The remaining notes are on the crystal's structure and ground state.", "r²SCAN can give a metal moments that are too large, or that the real one lacks, and can choose the wrong order."], "values": {"plasma_frequency_eV": 2.58, "rms_fermi_velocity_1e5_m_per_s": 3.41, "resistivity_times_mean_free_path_1e-16_ohm_m2": 26.2, "lowest_plasma_frequency_eV": 2.28, "highest_plasma_frequency_eV": 2.72, "resistivity_times_mean_free_path_along_best_axis_1e-16_ohm_m2": 24.6, "resistivity_times_mean_free_path_along_worst_axis_1e-16_ohm_m2": 30.2, "spin_polarisation_of_current_percent": 32}, "structure": {"cell": {"a": 4.156, "c": 14.691}, "sites": [["Sc", "4c", 0, 0.5, 0], ["Sc", "4e", 0, 0, 0.1728], ["Ge", "4e", 0, 0, 0.3618], ["O", "2a", 0, 0, 0]], "relaxed_in": "r²SCAN", "starting_structure": "a calculated one from the Alexandria database"}, "ground_state": {"method": "r²SCAN", "program": "dft", "energy_above_hull_meV_per_atom": 99, "magnetic_order": "ferromagnetic"}, "notes_on_the_results": {"notes": ["The plasma frequency is 2.72 eV in the ab plane and 2.28 along c, with a root mean square of 2.58.", "The resistivity times λ is 24.6 × 10⁻¹⁶ Ω m² in the ab plane and 30.2 along c, with a harmonic mean of 26.2.", "The mean plasma frequency is 2.10 eV for the majority spin and 1.51 eV for the minority spin, which add in squares. In these sums the two spins have 0.28 and 0.12 states per eV and atom, with root-mean-square velocities of 3.30 and 3.65 × 10⁵ m/s. With one relaxation time, the current's spin polarisation is 32%, in favour of the majority spin."]}, "run_times": {"this_property": ["r²SCAN single point with band energies, 5 runs (7 atoms, 800 k-points, spin-polarised): from 13 s (bands at 65 k-points) to 24 s (bands at 320 k-points) on 16 vCPUs (AMD EPYC), summing to 92 s.", "BoltzTraP2, band interpolation and Boltzmann transport, 3 runs (7 atoms, 12 bands): from 6 s (65 irreducible k-points) to 6 s (387 irreducible k-points) on 4 vCPUs (AMD EPYC), summing to 18 s.", "Together these used 26 vCPU-minutes."]}}